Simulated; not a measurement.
{"formula": "C18H13Br3N2O", "space_group": "P-1", "property": "refractive index and optical absorption", "method": {"name": "r²SCAN+rVV10 by independent particles, moved to HSE06's gap, without excitons, local fields, phonons or spin–orbit coupling", "program": "dft", "known_error": "In our tests on three crystals of molecules or rare-gas atoms the refractive index was 6 to 9% too high, partly because their relaxed cells are denser than the measured ones."}, "notes": ["Local fields, which are strong in a molecule or a molecular ion, would lower the index most along its bonds, and can halve the birefringence, though they hardly changed a carbonate's.", "The onsets rest on HSE06's gap, which is too narrow in such crystals, and leave out excitons, which lower a real edge and so take back much of that error, or reverse it. In our two tests, that gap lay 0.3 and 0.4 eV above the measured edge of absorption.", "Coordinates of k are in the reciprocal axes of the conventional cell.", "The remaining notes are on the crystal's structure and ground state.", "In a crystal of molecules, the gap in r²SCAN+rVV10 was typically 35 to 45% narrower than by G₀W₀ in our tests."], "values": {"refractive_index_at_long_wavelengths": 1.86, "electronic_permittivity": 3.47, "refractive_index_at_589_nm": 1.93, "refractive_index_at_589_nm_by_polarisation": {"at 27° from c": 1.68, "at 28° from b": 1.92, "at 39° from a": 2.17}, "birefringence_at_long_wavelengths": 0.409, "birefringence_at_589_nm": 0.496, "abbe_number": 15, "onset_of_direct_absorption_at_1_per_μm_eV": 3.35, "onset_above_band_gap_eV": 0.07, "onset_of_direct_absorption_at_10_per_μm_eV": 3.38, "direct_absorption_at_589_nm_per_μm": 0, "efficiency_of_an_ideal_solar_cell_0.5_μm_thick_by_direct_absorption_percent": 1.7}, "structure": {"cell": {"a": 8.115, "b": 10.159, "c": 10.713, "alpha": 74.7, "beta": 87.7, "gamma": 81.39}, "sites": [["C", "2i", 0.0114, 0.2853, 0.2119], ["C", "2i", 0.0218, 0.791, 0.5511], ["C", "2i", 0.0512, 0.845, 0.1291], ["C", "2i", 0.0743, 0.6012, 0.1457], ["C", "2i", 0.0746, 0.7735, 0.6854], ["C", "2i", 0.089, 0.3994, 0.8137], ["C", "2i", 0.1186, 0.1509, 0.8343], ["C", "2i", 0.1461, 0.7246, 0.1195], ["C", "2i", 0.158, 0.2256, 0.4623], ["C", "2i", 0.173, 0.3404, 0.2189], ["C", "2i", 0.1883, 0.2767, 0.8023], ["C", "2i", 0.2055, 0.3453, 0.3575], ["C", "2i", 0.2215, 0.0275, 0.8282], ["C", "2i", 0.2906, 0.474, 0.0356], ["C", "2i", 0.3571, 0.2747, 0.7627], ["C", "2i", 0.3641, 0.3257, 0.0676], ["C", "2i", 0.3855, 0.0281, 0.791], ["C", "2i", 0.4533, 0.1529, 0.7574], ["H", "2i", 0.0322, 0.7031, 0.8854], ["H", "2i", 0.0527, 0.885, 0.4848], ["H", "2i", 0.1067, 0.9393, 0.1091], ["H", "2i", 0.1274, 0.4373, 0.3728], ["H", "2i", 0.1451, 0.493, 0.7926], ["H", "2i", 0.1681, 0.9322, 0.8541], ["H", "2i", 0.1838, 0.2371, 0.5575], ["H", "2i", 0.1917, 0.8077, 0.698], ["H", "2i", 0.2761, 0.7224, 0.0924], ["H", "2i", 0.4089, 0.3709, 0.7368], ["H", "2i", 0.4177, 0.8476, 0.2737], ["H", "2i", 0.4641, 0.9338, 0.7853], ["H", "2i", 0.4606, 0.2839, 0.0102], ["O", "2i", 0.3228, 0.5685, 0.9454], ["N", "2i", 0.1726, 0.4794, 0.1306], ["N", "2i", 0.3027, 0.2522, 0.1686], ["Br", "2i", 0.1705, 0.6471, 0.4829], ["Br", "2i", 0.2934, 0.0485, 0.4581], ["Br", "2i", 0.4326, 0.3767, 0.3803]], "relaxed_in": "r²SCAN+rVV10", "starting_structure": "a measured one from the Crystallography Open Database"}, "ground_state": {"method": "r²SCAN+rVV10", "program": "dft", "energy_above_hull_meV_per_atom": 307, "magnetic_order": "none"}, "notes_on_the_results": {"notes": ["Every transition is moved up by 0.78 eV, which makes the least direct gap 3.35 eV, as in HSE06. The band gap in HSE06 is 3.29 eV, and without phonons nothing is absorbed between the two.", "The transition across r²SCAN+rVV10's least direct gap, at a point near k = (0.42, 0.07, 0.29), is weak: its Kane energy 2|p|²/m is 0.18 eV, as a mean over polarisations. The first transition at that point whose mean Kane energy is 1 eV or more lies 1.48 eV higher. But absorption is strong just above that gap, so the transition across the least direct gap doesn't describe the edge.", "Some polarisation reaches 1 per μm at 3.35 eV, and at 3.98 eV all of them do, a spread of 0.63 eV. The first polarisation lies at 34° from a and the last at 38° from c, 80° apart. In between, the strongest absorption falls back to 0.33 per μm, at 3.60 eV.", "Up to 10 eV, the mean ε₂, smoothed by 0.1 eV, has peaks of 1.0 at 3.4 eV, 1.7 at 4.3 eV, 5.1 at 4.9 eV and 2.1 at 7.8 eV.", "The remaining notes are on the crystal's structure and ground state.", "Its volume ends 5% smaller than in the measured structure from which it began. The calculation leaves out thermal and zero-point expansion."]}, "run_times": {"this_property": ["HSE06 single point with band energies (74 atoms, 12 k-points, bands at 7 k-points): 43 s on 32 vCPUs (Intel Xeon).", "r²SCAN+rVV10 single point with independent-particle optics (74 atoms, 24 k-points, 12-point k-mesh for the optics, 315 bands, k·p interpolation between the k-points): 81 s on 16 vCPUs (Intel Xeon).", "r²SCAN+rVV10 single point with independent-particle optics (74 atoms, 24 k-points, 1 k-point for the optics, 108 empty bands): 74 s on 16 vCPUs (Intel Xeon).", "Together these used 64 vCPU-minutes."]}}